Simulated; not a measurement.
{"property": "how strain changes a point defect's energies", "host": "θ-phase CuAl2", "formula": "CuAl2", "defect": "S on a site of Al", "symbol": "S_Al", "method": "Plane-wave PAW DFT, in a supercell of 96 sites with 6×6×6 k-points, Methfessel–Paxton smearing of 0.2 eV and the defect's own symmetry, at 0 K and without vibrations, dispersion or spin–orbit coupling. It started on that site and was rattled and relaxed, and no other site was searched. PBEsol relaxed the atoms to 0.005 eV/Å without strain, and to 0.01 at each strain of the series. r²SCAN and RPBE each moved the atoms again, without strain. Each method has its own lattice and elastic constants, and its cutoff's middle is 390 eV in PBEsol, 450 eV in r²SCAN and 390 eV in RPBE. Each relaxed cell was searched for lower electronic states of that symmetry. A strained one starts from the unstrained structure and magnetic order, so another form may come lower under strain. Dipoles come from the stress less the perfect supercell's, averaged over the defect's own symmetry.", "known_error": "On about 4×4×4 k-points the main method (PBEsol, or RPBE in Fe, Co and Ni) missed 63 measured volumes of solutes and vacancies in elemental metals by just over 25% of their mean size on average, with every clear sign right, which narrowly fails a mark that was set beforehand. It was worst in iron and for both vacancies that were checked, whose contractions came out about twice the measured ones. No compound was checked. The series' departures from straight lines depend on the k-mesh, and are unsure.", "definitions": "Strain and stress are positive in tension. The conventional cell's a lies along x and its b in the plane of x and y, and tensors are listed as xx, yy, zz, yz, xz and xy. The elastic dipole is minus the formation energy's slope in the strain, with the atoms' chemical potentials fixed. The relaxation volume is that energy's slope in the pressure, where 1 Å³ is 6.24 meV/GPa. It's the crystal's change of volume at a fixed number of sites. An atom's listed neighbours are only its nearest, and may leave out bonds that are over about a tenth longer. Under biaxial strain the crystal is a film on the named plane with a free face, and under uniaxial stress a bar along the named direction with free sides, both by linear elasticity.", "notes": ["In this host the slopes under biaxial strain or uniaxial stress may depend on the k-mesh. In three of eight repeats on a finer k-mesh in non-cubic metals, a single defect's slope under biaxial strain or uniaxial stress moved by 12 to 17%, while its volume held."], "host_crystal": {"space_group": "I4/mcm", "a_b_c_Å": {"PBEsol": [5.999, 5.999, 4.818], "r²SCAN": [6.001, 6.001, 4.8], "RPBE": [6.107, 6.107, 4.913]}, "volume_per_atom_Å3": {"PBEsol": 14.45, "r²SCAN": 14.4, "RPBE": 15.27}, "bulk_modulus_GPa": {"PBEsol": 109, "r²SCAN": 114, "RPBE": 94}, "elastic_constants_in_PBEsol_GPa": {"C11": 186, "C12": 78, "C13": 65, "C33": 194, "C44": 33, "C66": 54}}, "structure_in_PBEsol": {"point_group_within_0.04_Å": "mm2", "in_words": "One S has 1 Al at 2.50 Å and 4 Cu at 2.54 Å, and lies on a site of Al, which in the perfect crystal has 5 neighbours at a mean 2.59 Å.", "nearest_atoms_Å": ["S 0.00 0.00 0.00", "Al -1.76 -1.76 0.00", "Cu -0.95 2.02 1.20", "Cu -0.95 2.02 -1.20", "Cu 2.02 -0.95 -1.20", "Cu 2.02 -0.95 1.20"]}, "Bader_charges_and_volumes_in_PBEsol": "S -1.03 e and 19.7 Å³; the perfect host's Al +0.90 e and 11.9 Å³; the perfect host's Cu -1.81 e and 19.5 Å³", "elastic_dipole_eV": {"PBEsol": [-1.8, -1.8, 3.3, 0.0, 0.0, 0.4], "r²SCAN": [-1.1, -1.1, 5.3, 0.0, 0.0, 0.9], "RPBE": [-1.2, -1.2, 3.8, 0.0, 0.0, 0.6]}, "relaxation_volume_Å3": {"PBEsol": 0.0, "r²SCAN": 1.5, "RPBE": 0.9}, "slopes_of_the_formation_energy": {"meV_per_%_of_biaxial_strain": {"(0 0 1)": {"PBEsol": 57, "r²SCAN": 59, "RPBE": 48}}, "meV_per_%_of_strain_under_uniaxial_stress": {"[1 0 0]": {"PBEsol": 19, "r²SCAN": 19, "RPBE": 15}}}, "agreement_of_the_methods": "Each of the defect's volumes and slopes has 3 methods. Of the 3 that aren't close to zero, they differ on the sign of 1 (the volume of the defect), and their range is a median 19% of the largest size.", "series_in_PBEsol": {"hydrostatic_pressure": {"volume_change_%": [-1.5, 0.0, 1.5], "pressure_GPa": [1.69, 0.0, -1.58], "defect": {"change_in_formation_energy_meV": [0, 0, 0], "mean_distance_from_S_to_its_1_nearest_Al_Å": [2.485, 2.497, 2.511]}}, "biaxial_strain_on_(0 0 1)": {"strain_%": [-2.0, -1.0, 0.0, 1.0, 2.0], "stress_GPa": [-4.53, -2.26, 0.0, 2.13, 4.16], "volume_change_per_unit_strain": 1.33, "defect": {"change_in_formation_energy_meV": [-102, -55, 0, 54, 93], "mean_distance_from_S_to_its_1_nearest_Al_Å": [2.446, 2.472, 2.497, 2.527, 2.56]}}, "uniaxial_stress_along_[1 0 0]": {"strain_%": [-1.0, 0.0, 1.0], "stress_GPa": [-1.43, 0.0, 1.45], "volume_change_per_unit_strain": 0.44, "defect": {"change_in_formation_energy_meV": [-16, 0, 20], "mean_distance_from_S_to_its_1_nearest_Al_Å": [2.489, 2.497, 2.506]}}}, "run_times": ["PBEsol relaxation, in the DFT code (96 atoms): 31 s on 32 vCPUs (AMD EPYC 9755).", "PBEsol relaxation and search for lower states of the perfect supercell, in the DFT code (96 atoms): 37 s on 32 vCPUs (AMD EPYC).", "PBEsol relaxation and search for lower states, in the DFT code (96 atoms): 260 s on 32 vCPUs (Intel Xeon).", "PBEsol relaxations and searches for lower states under strain of the perfect supercell, in the DFT code, 3 runs (96 atoms): 70 to 139 s each on 32 vCPUs (AMD EPYC).", "PBEsol relaxations and searches for lower states under strain, in the DFT code, 3 runs (96 atoms): 739 to 1,470 s each on 32 vCPUs (AMD EPYC, Intel Xeon).", "r²SCAN relaxation and search for lower states of the perfect supercell, in the DFT code (96 atoms): 51 s on 32 vCPUs (AMD EPYC).", "r²SCAN relaxation and search for lower states, in the DFT code (96 atoms): 520 s on 32 vCPUs (Intel Xeon).", "RPBE relaxation and search for lower states of the perfect supercell, in the DFT code (96 atoms): 33 s on 32 vCPUs (AMD EPYC).", "RPBE relaxation and search for lower states, in the DFT code (96 atoms): 785 s on 32 vCPUs (Intel Xeon)."]}